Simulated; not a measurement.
{"film": "amorphous In–Zn oxide (In:Zn = 1:3)", "defect": "none", "method": "Plane-wave PAW DFT in VASP 6.6.1, with the potentials In_d, Ga_d_GW, Zn, O and H, at 450 eV, in a periodic amorphous cell of about 72 metal atoms, made self-consistent at the one k-point (¼, ¼, ¼). Each run begins with a rough one in PBEsol, which in a charged cell gives a BRMIX warning, as it starts from neutral atoms. Every run is a single point at a structure that r²SCAN relaxed in our DFT code, in a cell that a learned potential had quenched. The O K edge is the absorption of X-rays by one O's 1s electron, in the dipole approximation, as the mean of three polarisations. The cell is made self-consistent, without spin, with a whole 1s electron or half of one taken from that O and from the cell, in the meta-GGA r²SCAN or LAK. With that density held, the empty levels are found at four special k-points. A line's energy is its level, plus the cost in total energy of the whole hole in the same functional, plus one constant for each method, which puts crystalline ZnO's highest peak at 537.6 eV, the median of seven published spectra, which span 1.1 eV. Lines are Gaussians, 1 eV wide at half height, and there are no vibrations or excitations of a second electron. Everything is for 528 to 548 eV. The edge is where the cross-section first reaches 0.25 Mb, the mean energy is weighted by it, and a peak is a maximum that stands out by 3% of the highest. An initial-state shift is the depth of r²SCAN's 1s level with no hole, less the mean in the perfect cell. The O were drawn at random. In, Ga and Zn count as bonded to O within 2.65, 2.35 and 2.5 Å, and to H within 2.45, 2.2 and 2.25, and H to O within 1.3.", "film's_making": "The film is modelled by 7 cubic, periodic and stoichiometric cells of 153 atoms, with no surface and no hydrogen of their own. A learned potential cooled each from a melt, at 30 K/ps from 1,900 to 700 K, at no pressure. Most compositions were cooled more slowly, but those like this one then tend to crystallise. 3 more of this film's cells were dropped for beginning to crystallise. r²SCAN relaxed the cells to zero pressure, though a cube keeps a shear stress of about 1 GPa, and aged them: it put a vacancy (neutral, and +2) or a proton at each O, or a hydride beside each metal atom, relaxed, undid that and relaxed again, and kept any form that was over 0.04 eV lower with no O–O or metal–metal bond. A wider search can still find lower ones. A sputtered or ALD film isn't made so, and its structure may differ.", "known_errors": "At three sites in r²SCAN with a whole hole, a 3×3×3 mesh in place of the four k-points changed the cross-section by 1% on average, and moved the edge and peaks by at most 0.1 eV, though a faint peak can come or go. No larger cell was tried, and no second code has repeated a spectrum.", "lab_check": "Six measured peaks of crystalline β-Ga₂O₃, In₂O₃ and Mg(OH)₂ were compared with our nearest ones. On the scale that we had fixed beforehand, from the highest peaks of ZnO and MgO, r²SCAN's with a whole hole were 1.0 eV off on average, or 30% of the peaks' spacing, which misses our bar of 15%. That matched different peaks of MgO, so after seeing the spectra we set the scale here on ZnO alone. On it the miss is 0.5 eV (15%) with a whole hole in either functional, which is no fresh test. Half a hole does as well on the oxides, but gives no separate first peak in the hydroxide. The heights weren't checked, and we found no measured spectrum of a film like these or of a defect.", "series": "O K edges: perfect cells of amorphous In–Zn oxide (In:Zn = 1:3)", "cell": {"name": "cell 7", "atoms": "In18 Zn54 O81", "side_Å": 12.42, "film's_density_g/cm³": 6.03}, "atoms": [{"O": "atom 82", "neighbours_(and_how_many_O_each_metal_has)": "Zn at 1.96 Å (4 O), Zn at 2.01 Å (4 O), Zn at 2.03 Å (4 O), In at 2.14 Å (5 O)", "initial-state_shift_in_r²SCAN_eV": 0.51, "cross-section_in_Mb_at_every_0.5_eV_from_528_eV": {"r²SCAN, whole hole": "0.00 0.00 0.00 0.00 0.00 0.01 0.04 0.10 0.23 0.42 0.64 0.86 1.02 1.21 1.16 0.93 0.88 0.93 0.94 0.79 0.60 0.47 0.44 0.47 0.44 0.39 0.39 0.40 0.41 0.39 0.37 0.36 0.34 0.35 0.39 0.46 0.47 0.44 0.44 0.44 0.42"}, "peaks_in_eV_(and_Mb)": {"r²SCAN, whole hole": "534.7 (1.24), 536.8 (0.95), 545.8 (0.48)", "r²SCAN, half a hole": "534.6 (1.16), 536.7 (1.25), 545.4 (0.52)", "LAK, whole hole": "534.5 (1.20), 536.7 (0.90), 545.8 (0.46)"}, "edge_eV": {"r²SCAN, whole hole": 532.05, "r²SCAN, half a hole": 531.83, "LAK, whole hole": 531.97}, "mean_energy_eV": {"r²SCAN, whole hole": 538.59, "r²SCAN, half a hole": 538.76, "LAK, whole hole": 538.51}}, {"O": "atom 88", "neighbours_(and_how_many_O_each_metal_has)": "Zn at 1.95 Å (4 O), In at 2.09 Å (5 O), In at 2.16 Å (6 O), In at 2.32 Å (6 O)", "initial-state_shift_in_r²SCAN_eV": 0.22, "cross-section_in_Mb_at_every_0.5_eV_from_528_eV": {"r²SCAN, whole hole": "0.00 0.00 0.00 0.00 0.00 0.02 0.07 0.22 0.49 0.74 0.78 0.73 0.76 0.77 0.68 0.62 0.62 0.68 0.74 0.72 0.69 0.67 0.68 0.76 0.84 0.76 0.62 0.49 0.38 0.32 0.32 0.33 0.33 0.34 0.34 0.33 0.33 0.35 0.35 0.36 0.35"}, "peaks_in_eV_(and_Mb)": {"r²SCAN, whole hole": "532.8 (0.79), 534.3 (0.78), 537.1 (0.74), 540.0 (0.84)", "r²SCAN, half a hole": "534.0 (0.87), 536.9 (0.82), 539.8 (1.01)", "LAK, whole hole": "534.1 (0.79), 537.0 (0.70), 540.0 (0.80)"}, "edge_eV": {"r²SCAN, whole hole": 531.57, "r²SCAN, half a hole": 531.28, "LAK, whole hole": 531.54}, "mean_energy_eV": {"r²SCAN, whole hole": 538.53, "r²SCAN, half a hole": 538.67, "LAK, whole hole": 538.52}}, {"O": "atom 113", "neighbours_(and_how_many_O_each_metal_has)": "Zn at 1.90 Å (4 O), Zn at 1.95 Å (4 O), Zn at 1.97 Å (4 O), Zn at 2.05 Å (4 O)", "initial-state_shift_in_r²SCAN_eV": -0.04, "cross-section_in_Mb_at_every_0.5_eV_from_528_eV": {"r²SCAN, whole hole": "0.00 0.00 0.00 0.00 0.00 0.01 0.03 0.09 0.19 0.36 0.59 0.77 0.87 0.92 0.94 1.00 0.94 0.86 0.83 0.79 0.73 0.63 0.53 0.51 0.55 0.58 0.56 0.51 0.47 0.47 0.47 0.45 0.42 0.38 0.36 0.35 0.34 0.34 0.36 0.39 0.41"}, "peaks_in_eV_(and_Mb)": {"r²SCAN, whole hole": "535.6 (1.00), 540.4 (0.58)", "r²SCAN, half a hole": "535.5 (1.09), 537.3 (1.03), 540.3 (0.73)", "LAK, whole hole": "535.6 (0.95), 540.5 (0.55)"}, "edge_eV": {"r²SCAN, whole hole": 532.2, "r²SCAN, half a hole": 532.06, "LAK, whole hole": 532.08}, "mean_energy_eV": {"r²SCAN, whole hole": 538.77, "r²SCAN, half a hole": 539.01, "LAK, whole hole": 538.7}}, {"O": "atom 133", "neighbours_(and_how_many_O_each_metal_has)": "Zn at 1.93 Å (4 O), Zn at 1.98 Å (4 O), Zn at 2.03 Å (4 O), In at 2.25 Å (5 O)", "initial-state_shift_in_r²SCAN_eV": 0.51, "cross-section_in_Mb_at_every_0.5_eV_from_528_eV": {"r²SCAN, whole hole": "0.00 0.00 0.00 0.00 0.00 0.01 0.03 0.10 0.26 0.50 0.72 0.92 1.01 1.06 0.97 0.87 0.89 0.89 0.86 0.74 0.61 0.57 0.59 0.58 0.52 0.49 0.45 0.41 0.39 0.38 0.38 0.38 0.40 0.41 0.39 0.34 0.29 0.31 0.34 0.34 0.30"}, "peaks_in_eV_(and_Mb)": {"r²SCAN, whole hole": "534.5 (1.06), 536.3 (0.90), 544.5 (0.41), 547.2 (0.35)", "r²SCAN, half a hole": "534.4 (1.04), 536.6 (1.15), 544.1 (0.52), 546.8 (0.39)", "LAK, whole hole": "534.4 (1.04), 536.2 (0.88), 539.2 (0.57), 544.5 (0.40), 547.2 (0.34)"}, "edge_eV": {"r²SCAN, whole hole": 531.98, "r²SCAN, half a hole": 531.73, "LAK, whole hole": 531.92}, "mean_energy_eV": {"r²SCAN, whole hole": 538.38, "r²SCAN, half a hole": 538.55, "LAK, whole hole": 538.33}}, {"O": "atom 149", "neighbours_(and_how_many_O_each_metal_has)": "Zn at 1.90 Å (4 O), Zn at 1.95 Å (4 O), Zn at 2.01 Å (4 O), In at 2.16 Å (5 O)", "initial-state_shift_in_r²SCAN_eV": 0.12, "cross-section_in_Mb_at_every_0.5_eV_from_528_eV": {"r²SCAN, whole hole": "0.00 0.00 0.00 0.00 0.00 0.01 0.02 0.07 0.19 0.40 0.63 0.72 0.71 0.75 0.83 0.92 0.95 1.00 1.06 1.03 0.92 0.77 0.65 0.53 0.45 0.46 0.48 0.50 0.48 0.45 0.41 0.40 0.41 0.37 0.31 0.26 0.23 0.24 0.28 0.30 0.35"}, "peaks_in_eV_(and_Mb)": {"r²SCAN, whole hole": "537.1 (1.07), 541.5 (0.50)", "r²SCAN, half a hole": "537.3 (1.27), 543.5 (0.56)", "LAK, whole hole": "537.0 (1.03), 541.6 (0.48)"}, "edge_eV": {"r²SCAN, whole hole": 532.17, "r²SCAN, half a hole": 531.99, "LAK, whole hole": 532.12}, "mean_energy_eV": {"r²SCAN, whole hole": 538.53, "r²SCAN, half a hole": 538.82, "LAK, whole hole": 538.5}}, {"O": "atom 100", "neighbours_(and_how_many_O_each_metal_has)": "Zn at 1.92 Å (4 O), Zn at 1.94 Å (5 O), In at 2.12 Å (5 O), In at 2.23 Å (6 O)", "initial-state_shift_in_r²SCAN_eV": 0.11, "cross-section_in_Mb_at_every_0.5_eV_from_528_eV": {"r²SCAN, whole hole": "0.00 0.00 0.00 0.00 0.00 0.01 0.03 0.09 0.21 0.41 0.66 0.78 0.87 1.00 0.99 0.86 0.68 0.62 0.77 0.94 0.96 0.83 0.70 0.65 0.59 0.50 0.40 0.37 0.35 0.33 0.31 0.31 0.31 0.30 0.32 0.36 0.40 0.45 0.47 0.47 0.46"}, "peaks_in_eV_(and_Mb)": {"r²SCAN, whole hole": "534.7 (1.02), 537.8 (0.97)", "r²SCAN, half a hole": "534.9 (1.03), 537.9 (1.13)", "LAK, whole hole": "534.6 (0.99), 537.7 (0.93)"}, "edge_eV": {"r²SCAN, whole hole": 532.11, "r²SCAN, half a hole": 531.89, "LAK, whole hole": 532.06}, "mean_energy_eV": {"r²SCAN, whole hole": 538.72, "r²SCAN, half a hole": 538.89, "LAK, whole hole": 538.68}}, {"O": "atom 75", "neighbours_(and_how_many_O_each_metal_has)": "Zn at 1.89 Å (4 O), In at 2.06 Å (4 O), In at 2.30 Å (6 O), Zn at 2.43 Å (5 O)", "initial-state_shift_in_r²SCAN_eV": 0.08, "cross-section_in_Mb_at_every_0.5_eV_from_528_eV": {"r²SCAN, whole hole": "0.00 0.00 0.00 0.00 0.03 0.13 0.30 0.44 0.55 0.74 0.90 0.95 0.88 0.80 0.73 0.64 0.64 0.67 0.64 0.57 0.52 0.47 0.43 0.41 0.40 0.43 0.44 0.40 0.36 0.37 0.39 0.40 0.37 0.32 0.33 0.36 0.37 0.37 0.39 0.46 0.53"}, "peaks_in_eV_(and_Mb)": {"r²SCAN, whole hole": "533.4 (0.95), 536.5 (0.67), 540.9 (0.44), 543.3 (0.40)", "r²SCAN, half a hole": "533.3 (1.05), 536.4 (0.87), 540.5 (0.56), 542.9 (0.47)", "LAK, whole hole": "533.3 (0.93), 536.6 (0.63), 540.9 (0.43), 543.3 (0.40)"}, "edge_eV": {"r²SCAN, whole hole": 530.85, "r²SCAN, half a hole": 530.7, "LAK, whole hole": 530.79}, "mean_energy_eV": {"r²SCAN, whole hole": 538.19, "r²SCAN, half a hole": 538.14, "LAK, whole hole": 538.17}}, {"O": "atom 92", "neighbours_(and_how_many_O_each_metal_has)": "Zn at 1.96 Å (4 O), Zn at 2.01 Å (4 O), Zn at 2.12 Å (5 O), In at 2.13 Å (5 O)", "initial-state_shift_in_r²SCAN_eV": 0.48, "cross-section_in_Mb_at_every_0.5_eV_from_528_eV": {"r²SCAN, whole hole": "0.00 0.00 0.00 0.00 0.00 0.02 0.08 0.19 0.34 0.45 0.58 0.74 0.89 1.02 1.11 1.17 1.10 0.94 0.83 0.80 0.69 0.60 0.52 0.42 0.35 0.32 0.32 0.34 0.36 0.35 0.33 0.33 0.36 0.36 0.34 0.34 0.33 0.33 0.37 0.42 0.44"}, "peaks_in_eV_(and_Mb)": {"r²SCAN, whole hole": "535.5 (1.17)", "r²SCAN, half a hole": "535.8 (1.26), 543.8 (0.43)", "LAK, whole hole": "535.4 (1.10), 544.3 (0.36)"}, "edge_eV": {"r²SCAN, whole hole": 531.7, "r²SCAN, half a hole": 531.54, "LAK, whole hole": 531.69}, "mean_energy_eV": {"r²SCAN, whole hole": 538.28, "r²SCAN, half a hole": 538.46, "LAK, whole hole": 538.21}}], "mean_spectrum_of_those_atoms": {"cross-section_in_Mb_at_every_0.5_eV_from_528_eV": {"r²SCAN, whole hole": "0.00 0.00 0.00 0.00 0.01 0.03 0.08 0.16 0.31 0.50 0.69 0.81 0.88 0.94 0.93 0.88 0.84 0.82 0.83 0.80 0.71 0.63 0.57 0.54 0.52 0.49 0.46 0.43 0.40 0.38 0.37 0.37 0.37 0.35 0.35 0.35 0.35 0.35 0.38 0.40 0.41", "r²SCAN, half a hole": "0.00 0.00 0.00 0.00 0.02 0.06 0.13 0.24 0.37 0.52 0.65 0.75 0.87 0.94 0.95 0.96 0.97 1.01 1.03 0.98 0.89 0.80 0.74 0.70 0.67 0.63 0.59 0.54 0.50 0.47 0.46 0.46 0.44 0.42 0.41 0.39 0.40 0.41 0.43 0.44 0.45", "LAK, whole hole": "0.00 0.00 0.00 0.00 0.01 0.03 0.08 0.17 0.32 0.52 0.71 0.82 0.88 0.92 0.88 0.83 0.80 0.79 0.80 0.76 0.68 0.60 0.54 0.52 0.49 0.47 0.44 0.42 0.39 0.37 0.36 0.36 0.36 0.34 0.34 0.34 0.34 0.35 0.37 0.39 0.40"}, "peaks_in_eV_(and_Mb)": {"r²SCAN, whole hole": "534.6 (0.95)", "r²SCAN, half a hole": "536.9 (1.04)", "LAK, whole hole": "534.5 (0.92)"}, "edge_eV": {"r²SCAN, whole hole": 531.82, "r²SCAN, half a hole": 531.56, "LAK, whole hole": 531.78}, "mean_energy_eV": {"r²SCAN, whole hole": 538.5, "r²SCAN, half a hole": 538.67, "LAK, whole hole": 538.45}}, "run_times": ["r²SCAN ground state, with core levels and field gradients, in VASP (153 atoms): 355 s on 16 vCPUs (Intel Xeon).", "r²SCAN single point with a core hole, and its absorption at that density, in VASP, 8 runs (153 atoms): 1,030 to 2,280 s each on 16 vCPUs (AMD EPYC, Intel Xeon).", "r²SCAN single point with half a core hole, and its absorption at that density, in VASP, 8 runs (153 atoms): 1,320 to 1,739 s each on 16 vCPUs (AMD EPYC, Intel Xeon).", "LAK single point with a core hole, and its absorption at that density, in VASP, 8 runs (153 atoms): 1,334 to 2,585 s each on 16 vCPUs (AMD EPYC, Intel Xeon).", "LAK ground state, with core levels and field gradients, in VASP (153 atoms): 480 s on 16 vCPUs (Intel Xeon)."]}